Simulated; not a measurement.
{"formula": "ZnSe", "space_group": "F-43m", "property": "the gap in a hybrid whose share of exact exchange follows the crystal's screening", "method": {"name": "a dielectric-dependent hybrid, starting from the crystal as relaxed in r²SCAN", "program": "dft", "run_in": "DD-r²SCANH with spin–orbit coupling", "in_general": "DD-r²SCANH is r²SCAN with a share 1/ε∞ of exact exchange at every range. Elements beyond Ni bring spin–orbit coupling, except beside some lanthanides. Zero-point motion, narrowing wide gaps by up to 1 eV, is omitted. Allowing for both, over 39 solids (Riemelmoser et al., 2026, Nat. Commun. 17, 8323) its mean error was 0.1 eV for gaps under 4.5 eV and 0.4 above. HSE06 rivals it only below 2 eV. The DFT code gives the permittivity and the levels, and our own scripts find the band edges among them.", "caveats": ["This hybrid has no fitted number, but its authors chose r²SCAN as its base by agreement with measured band gaps, and this crystal may have been among those compared."]}, "notes": ["The DFT code calculated the crystal as relaxed in r²SCAN, with no atom moved, in the dielectric-dependent hybrid DD-r²SCANH, which here is r²SCAN with 15.6% exact exchange at every range.", "That share is the inverse of the electronic permittivity, which by perturbation theory in r²SCAN is 6.41."], "structure": {"cell": {"a": 5.666}, "sites": [["Zn", "4a", 0, 0, 0], ["Se", "4c", 0.25, 0.25, 0.25]], "relaxed_in": "r²SCAN", "starting_structure": "a measured one from the Crystallography Open Database"}, "values": {"band_gap_by_DD-r²SCANH_in_eV": 2.68, "excess_of_the_least_direct_gap_over_the_band_gap_by_DD-r²SCANH_in_eV": 0, "electronic_permittivity_by_r²SCAN": 6.41}, "notes_on_the_results": {"notes": ["Band gap in DD-r²SCANH, with spin–orbit coupling: 2.68 eV, direct, at Γ. Without the coupling the band gap is 2.82 eV."]}, "run_times": {"this_calculation": ["r²SCAN DFPT permittivity and Born charges with their ground state (2 atoms, 7×7×7 k-mesh, 8×8×8 k-mesh for the field's response in a reduced basis): 30 s on 4 vCPUs (Intel Xeon 6975P-C).", "r²SCAN-based global hybrid single point (2 atoms, 6×6×6 k-mesh): 3 s on 16 vCPUs (Intel Xeon).", "r²SCAN+SOC single point with band energies (2 atoms, 5×5×5 k-mesh, with a search for the band edges over many further k-points): 7 s on 4 vCPUs (Intel Xeon 6975P-C).", "r²SCAN-based global hybrid+SOC single point (2 atoms, 6×6×6 k-mesh): 14 s on 16 vCPUs (Intel Xeon).", "Together these used 7.0 vCPU-minutes."]}}